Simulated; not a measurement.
{"formula": "Ni3Ge", "space_group": "Pmmn", "property": "optical response and colour of a metal", "method": {"name": "r²SCAN", "program": "dft", "known_error": "In our tests on 21 metals, its reflectance near 633 nm missed the measured one by 4 percentage points in the median, but by 19 to 28 in copper, TiN and AuAl₂, and in an earlier test by 38 in VN."}, "notes": ["The spectrum is that of independent particles, without local fields or spin–orbit coupling. The free electrons' damping isn't calculated, but taken as 0.1 eV. The transitions between bands are smeared by 0.1 eV, and their lifetimes, which would smooth peaks and dips, are left out.", "A reflectance is a flat surface's at normal incidence, and the colour is that of its mirror reflection in daylight. They and ε are means over polarisations. The film is free-standing and has that mean ε, and the sunlight is AM1.5G. The sphere is far smaller than the wavelength, and a value for a range is a mean over photon energy.", "The lowest plasmon is taken as the first energy at which ε₁ rises through zero with an ε₂ under 2, or under 5 if that zero is sharp. The strongest peak of energy loss can lie far higher. Over 8 eV ε₁ often grazes zero, so the plasmon can be many eV wide, and another zero could have counted. Its energy hasn't been tested against measurement."], "values": {"unscreened_plasma_energy_of_free_electrons_eV": 4.64, "least_unscreened_plasma_energy_over_polarisations_eV": 4.16, "polarisation_of_plasmon_and_onset": "along a", "lowest_plasmon_eV": 18.53, "interband_onset_eV": null, "reflectance_percent": {"450 nm": 49, "550 nm": 57, "633 nm": 60, "650 nm": 60}, "permittivity_at_633_nm": {"ε1": -6.2, "ε2": 18}, "interband_ε2": {"0.5 eV": 79, "0.75 eV": 44, "1 eV": 34, "1.25 eV": 29, "1.5 eV": 25, "2 eV": 17, "3 eV": 8.2, "5 eV": 8.9}, "plasmonic_quality_−ε1/ε2_at_633_nm": 0.34, "colour_CIELAB": {"L*": 80, "a*": 0, "b*": 7, "C*": 7}, "sunlight_absorbed_by_an_opaque_piece_percent": 38, "daylight_through_a_10_nm_film_percent": 29, "width_of_hyperbolic_range_eV": 0.0, "absorption_of_a_small_sphere_in_water_um2_per_um3": {"400 to 700 nm": 22, "700 to 1350 nm": 5.0}, "mean_interband_ε2_from_800_to_2500_nm": 39}, "structure": {"origin_choice": 2, "cell": {"a": 4.068, "b": 5.075, "c": 4.272}, "sites": [["Ni", "2a", 0.25, 0.25, 0.1814], ["Ni", "4e", 0.25, 0.5009, 0.6804], ["Ge", "2b", 0.25, 0.75, 0.1857]], "relaxed_in": "r²SCAN", "starting_structure": "a calculated one from the Alexandria database"}, "ground_state": {"method": "r²SCAN", "program": "dft", "energy_above_hull_meV_per_atom": 38, "magnetic_order": "none"}, "notes_on_the_results": {"notes": ["The free electrons' plasma energy is 4.64 eV (5.0 along a, 4.2 along b and 4.7 along c). The plasmon is given for light polarised along a, where the crystal conducts best. That polarisation's ε₁ first rises through zero at 3.23 eV, but with an ε₂ of 7.2 that is too damped to count as a plasmon. The lowest zero that is sharp, or has little loss, is the plasmon at 18.53 eV.", "Up to 8 eV, the mean ε₂ of the transitions between bands has a local peak of 9.3 at 4.8 eV. For light polarised along a, the ε₂ of the transitions between bands is already over 1 at 0.3 eV, the lowest energy that is looked at, so no onset is given. A clear window, in which it stays under 1 just above the plasmon, is looked for only where the plasmon lies under 5 eV.", "At 633 nm, depending on the polarisation, it reflects 63% along a, 59% along b and 59% along c, a contrast of 5 points by the unrounded values.", "Between 0.5 and 5 eV, a small sphere of it in water absorbs with its most prominent peak at 3.28 eV, where its cross-section for each volume is 40 μm² per μm³ and ε is −1.0 + 7.0i for the polarisation that absorbs most. The sphere's plasmon needs ε₁ near −3.5 and a small ε₂.", "From 7.67 eV to 8 eV, the highest that is looked at, ε₁ is negative for one polarisation and positive for another, and that is the widest of several such stretches. But to count as hyperbolic it has to be larger in size than ε₂ in both, and no such range is 0.05 eV wide. Within that stretch it comes nearest at 7.80 eV, where ε is 0.25 + 6.4i along a, −0.42 + 6.3i along b and −0.29 + 5.3i along c.", "The remaining notes are on the crystal's structure and ground state.", "The crystal lies 38 meV per atom above another structure of this formula, one from the Materials Project in space group Pm-3m."]}, "run_times": {"this_property": ["r²SCAN single point with independent-particle optics (8 atoms, 672 k-points, 336-point k-mesh for the optics, 132 bands, k·p interpolation between the k-points): 2.6 min on 4 vCPUs (AMD EPYC)."]}}